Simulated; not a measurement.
{"film": "amorphous Zn₂SiO₄", "guest": "Ca", "method": "Plane-wave PAW DFT in our DFT code, at Γ, in fixed periodic cells with one added atom of the guest. Many starts were proposed by a learned potential, and r²SCAN found every structure here, with a cutoff of 330 eV, coarse grids and a held total spin. Energies are single points at those structures, with a free spin and the program's search for lower electronic states, in r²SCAN, r²SCAN+rVV10 and PBEsol at 570 eV, and in HSE06 and DD-PBE0 at 510 eV. (The cutoffs are smooth, and the program's warnings quote their upper ends, 10% higher.) Another method may prefer another site, spin or path than r²SCAN's. DD-PBE0 is PBE0 with 1/ε∞ of exact exchange, here 0.32. A full shell with a wide gap was tested for a magnetic state only in r²SCAN. There is no spin–orbit coupling, and no thermal or zero-point term. A cell's highest filled and lowest empty Kohn–Sham levels are given where they lie at the guest, shifted for its images, which can put them outside the gap.", "cells": "The film is modelled by 5 periodic cells, with no surface, which were chosen from 8 for a low energy and a wide gap. They were quenched from the melt, with springs to keep hot anions from pairing: 5 by the learned potential NEP89, under 1 GPa, at a median of about 8 K/ps. The learned potential PET-MAD-S 1.6 then annealed each briefly and kept whichever of 320 or more local disturbances lowered it, and r²SCAN+rVV10 relaxed it to zero stress. This record uses 2 of them.", "check_against_measurements": "We found no measured energy of solution or charge level to check these against. Ten ions' bonds in silica, two silicate glasses and As₂Se₃ were a mean of 3.7% from those in X-ray absorption, and mostly too long, which missed our mark of 3%. The measured ions have compensating charges nearby, which these lack, and six are in a glass of another composition.", "known_errors": "Cells scatter by a median 0.14 eV, and in 10 trials another seed's first search moved the stablest energy by a mean of 0.15 eV (each about 6% of a typical one), and at worst by 0.65 eV. In cells four times as large, 9 energies at charge +1 moved by a mean of 0.02 eV (about 1%), 16 at +2 by 0.10 eV (2%), and 10 at higher charges by 0.25 eV (5%), and at worst by 0.53 eV. About a tenth of charged sites have a potential that is centred away from the guest, and can be further off. VASP's r²SCAN, at the same structures, differed from 21 energies of solution by a mean of 0.04 eV (1.5%). A search twice as hard found a site over 0.1 eV lower for 16 of 81 charges, and ended that much higher for 3. Real films have rarer and deeper sites, and other defects, than a few small cells do, and their density may differ.", "film_alone": {"atoms_in_a_cell": {"O": 64, "Si": 16, "Zn": 32}, "density_g_per_cm3": 4.56, "r²SCAN_permittivity_at_Γ_as_a_median_of_three_cells": {"static": 9.92, "optical": 3.15}, "gap_at_Γ_eV": {"r²SCAN": 2.85, "r²SCAN+rVV10": 2.79, "PBEsol": 2.27, "HSE06": 4.15, "DD-PBE0": 5.62}}, "definitions": "An energy of solution is that of moving one atom from its own crystal (fcc Ca, relaxed in each semilocal method on a dense mesh), or from the vacuum, to the lowest site found in a cell. Any electrons go to or from the middle of that method's gap. A real contact sets another Fermi level, and each eV higher adds the charge × 1 eV, so a negative energy needn't mean that the metal dissolves. A charge is the whole cell's, and needn't be the guest's oxidation state. Its images are corrected by Kumagai and Oba's scheme. Charges from 0 to +2 were tried. A learned potential relaxed over 100 starts in a cell, in its voids and its bonds, and at each charge r²SCAN relaxed the lowest few and some others. In cell 1 r²SCAN also started from low sites found there for Ag, Mn and Ru. In cell 2 r²SCAN also started from low sites found there for Ir, Pt and Co. The guest replaces no atom, so a slow reaction with the film could end lower. A charge has values only if r²SCAN leaves no loose electron, hole or spin in the film in at least half of the cells, though the film's own bonds may take up or give a pair of electrons. A level under 0 or over the gap lies in a band. Two of the film's atoms count as bonded up to 0.33 Å over their covalent radii's sum, unless both are Si, Ge, B or P and they share two or more N, O or C neighbours. A bond is listed as broken or made only if their distance also changes by over 0.5 Å, and a metal's contacts with metals, Si or Ge aren't listed.", "methods_agree_on": {"the_stablest_charge": true, "the_sign_from_its_crystal": true, "the_sign_from_the_free_atom": true}, "charges_with_no_value": {"+1": "In r²SCAN an electron lies in the film, away from the guest, in most or all of the cells."}, "doubts": ["Some of these results are doubtful; see the notes after them."], "notes_on_the_results": {"doubts": ["At charge 0 in cell 2, in r²SCAN, r²SCAN+rVV10, PBEsol, HSE06 and DD-PBE0, an electron lies in the film, away from the guest.", "At charge 0 in cell 2, the program questions the state or energy in HSE06 and DD-PBE0 (gap_may_close).", "At charge 0, the cells' sites rank quite differently in DD-PBE0 than in r²SCAN, so the mean there is probably too high, and its levels unsure."]}, "run_times": ["the guest's starting places, by geometry alone, 2 runs: 11 s each on 4 vCPUs (Intel Xeon).", "relaxations with a learned potential, and not DFT, 12 runs (113 atoms): 7 to 21 s each on one shared H100.", "relaxations at each charge, in r²SCAN at the searches' cutoff, in our DFT code, 2 runs (113 atoms): 505 to 790 s each on 8 vCPUs (AMD EPYC).", "relaxations at each charge, in r²SCAN at the searches' cutoff, in our DFT code, 6 runs (113 atoms): 27 to 280 s each on 4 vCPUs (AMD EPYC, AMD EPYC 9755, Intel Xeon).", "relaxations of the film with the guest taken out, in r²SCAN at the searches' cutoff, in our DFT code, 5 runs (112 atoms): 160 to 364 s each on 4 vCPUs (AMD EPYC, AMD EPYC 9755).", "single points in r²SCAN, with the search for lower states, in our DFT code, 5 runs (112 atoms): 82 to 265 s each on 8 vCPUs (AMD EPYC 9755).", "single points in r²SCAN, then r²SCAN+rVV10, then PBEsol, with the search for lower states, in our DFT code, 6 runs (112 to 113 atoms): 65 to 118 s each on 8 vCPUs (AMD EPYC, AMD EPYC 9755).", "single points in HSE06, then DD-PBE0, with the search for lower states, in our DFT code, 2 runs (112 atoms): 13 to 15 s each on one H200.", "single points in HSE06, then DD-PBE0, with the search for lower states, in our DFT code, 4 runs (113 atoms): 14 to 28 s each on one H100.", "the free atom in r²SCAN, in our DFT code (1 atoms): 54 s on 8 vCPUs (AMD EPYC).", "the free atom in r²SCAN+rVV10, in our DFT code (1 atoms): 56 s on 8 vCPUs (AMD EPYC).", "the free atom in PBEsol, in our DFT code (1 atoms): 7 s on 8 vCPUs (AMD EPYC).", "the free atom in HSE06, in our DFT code (1 atoms): 33 s on 8 vCPUs (AMD EPYC).", "the free atom in DD-PBE0, in our DFT code (1 atoms): 93 s on 8 vCPUs (Intel Xeon).", "the guest's own crystal, relaxed in r²SCAN, in our DFT code (1 atoms): 35 s on 8 vCPUs (AMD EPYC).", "the guest's own crystal, relaxed in r²SCAN+rVV10, in our DFT code (1 atoms): 47 s on 8 vCPUs (AMD EPYC).", "the guest's own crystal, relaxed in PBEsol, in our DFT code (1 atoms): 14 s on 8 vCPUs (AMD EPYC)."]}